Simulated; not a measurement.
{"formula": "Ni2IrZn3", "space_group": "P-3m1", "property": "Mössbauer parameters", "of": {"nucleus": "193Ir"}, "method": {"name": "r²SCAN", "program": "dft", "known_error": "These runs use's own PAW data, which differ from the ground state's."}, "notes": ["Spin–orbit coupling is left out, which can move the gradients at and beside Ir. In our tests it moved some heavy elements' by next to nothing, and Bi's in Bi₂Se₃ by over half."], "values": {"sites": {"Ir": {"isomer_shift_mm_per_s": -0.66, "quadrupole_splitting_mm_per_s": -0.25, "Vzz_1e21_V_per_m2": -1.63, "asymmetry": 0, "Vzz_axis": "along c (towards a neighbouring Zn)"}}}, "structure": {"cell": {"a": 4.116, "c": 10.083}, "sites": [["Ni", "1a", 0, 0, 0], ["Ni", "1b", 0, 0, 0.5], ["Ni", "2d", "1/3", "2/3", 0.1647], ["Ir", "2d", "1/3", "2/3", 0.671], ["Zn", "2c", 0, 0, 0.2432], ["Zn", "2d", "1/3", "2/3", 0.4177], ["Zn", "2d", "1/3", "2/3", 0.9225]], "relaxed_in": "r²SCAN", "starting_structure": "a calculated one from the Alexandria database"}, "ground_state": {"method": "r²SCAN", "program": "dft", "energy_above_hull_meV_per_atom": 9, "magnetic_order": "none"}, "notes_on_the_results": {"notes": ["The parameters are for atoms at rest. Velocities are for the γ ray of 73 keV. The splitting has the sign of eQVzz, for the ground level's tabulated quadrupole moment Q of +751 mb (Stone, IAEA, INDC(NDS)-0833, 2021).", "At Ir, a coarser mesh of k-points changes the quadrupole splitting by 0.05 mm/s.", "By Löwdin's projections in the DFT code, Ir's d orbitals hold 8.61 electrons, and dxy + dx²−y² − (dxz + dyz)/2 − dz² is +0.01, with z along the axis of Vzz. These counts move charge from anions to cations, so they compare only between sites with like neighbours, and to about 0.03 electron. A positive imbalance makes Vzz more positive, but uneven p orbitals, which aren't counted, often outweigh it.", "The isomer shift is against Ir metal, from the density at the nucleus by a straight line that is fitted to the measured shifts of 7 sites. So few sites make the known error itself unsure, and five of them are complex ions, which we calculated in salts of our own choice."]}, "run_times": {"this_property": ["r²SCAN single point with electric field gradients (12 atoms, 1,701 k-points): 1.7 min on 4 vCPUs (Intel Xeon).", "r²SCAN single point with electric field gradients on a coarser k-mesh as a check (12 atoms, 576 k-points): 45 s on 4 vCPUs (Intel Xeon).", "r²SCAN single point (12 atoms, 576 k-points): 40 s on 4 vCPUs (AMD EPYC).", "Together these used 13 vCPU-minutes."]}}